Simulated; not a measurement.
{"formula": "Pt2Ge", "space_group": "I4/mmm", "property": "phonon-limited electrical resistivity", "method": {"name": "Harmonic phonons and their coupling to the electrons by linear response in PBEsol, with spin–orbit coupling, and then the Boltzmann equation, whose result our own script scales to the converged plasma energy", "program": "dft", "known_error": "In our tests on 16 heavy metals it gave 0.6 to 1.3 times the measured resistivities, and typically 0.85 times."}, "notes": ["The mesh of phonons stands for a supercell 12 Å wide. The electrons' smearing of 0.4 eV, with which the phonons were calculated, can hide a weak charge-density wave. For the sums over the Fermi surface, the phonons and their coupling were interpolated onto a much denser mesh.", "The resistivity that is given without an axis is the inverse of the conductivity's mean over directions, the mean free path is a mean too, and the plasma energy a root mean square.", "In our tests on 19 superconductors, which were without spin–orbit coupling, λ in PBEsol missed the value inferred from experiment by a factor of 1.4 on average.", "It's in PBEsol since we don't run r²SCAN's linear response with spin–orbit coupling."], "caution": "Some of these results are doubtful; see the notes after them.", "values": {"resistivity_300K_microohm_cm": 7.0, "resistivity_by_axis_300K_microohm_cm": {"a": 7.9, "c": 5.7}, "resistivity_rise_300K_percent_per_K": 0.35, "resistivity_77K_microohm_cm": 1.5, "resistivity_of_8nm_wire_along_best_of_three_axes_300K_microohm_cm": 15, "current_weighted_mean_free_path_300K_nm": 21, "drude_lifetime_300K_fs": 16, "electronic_thermal_conductivity_by_wiedemann_franz_300K_W_per_m_K": 100, "plasma_energy_eV": 6.6, "plasma_energy_by_axis_eV": {"a": 5.6, "c": 8.2}, "root_mean_square_fermi_speed_1e6_m_per_s": 1.0, "states_of_both_spins_at_fermi_level_per_eV_per_atom": 0.27, "electron_phonon_coupling_lambda": 0.29, "transport_electron_phonon_coupling": 0.29, "phonon_energy_below_which_half_of_the_transport_coupling_lies_meV": 8.0, "phonon_energy_below_which_half_of_the_resistivity_at_77K_lies_meV": 6.5}, "structure": {"cell": {"a": 3.971, "c": 6.32}, "sites": [["Pt", "4d", 0, 0.5, 0.25], ["Ge", "2a", 0, 0, 0]], "relaxed_in": "r²SCAN", "starting_structure": "a calculated one from the Alexandria database"}, "ground_state": {"method": "r²SCAN", "program": "dft", "energy_above_hull_meV_per_atom": 0, "magnetic_order": "none"}, "notes_on_the_results": {"notes": ["The values aren't for the structure given, but for the one to which it relaxes again in PBEsol without spin–orbit coupling, where its volume is 1.2% smaller.", "In μΩ cm, the resistivity is 1207 times the transport coupling, λ_tr, over the square of the plasma energy in eV, times 0.98 for how fully 300 K excites the phonons, and times 0.88 for the rest: the current favours the states that scatter least, and the bands change within kT of the Fermi level. The rise with temperature and the value at 77 K are by Ziman's formula, which at 77 K lay 10 to 80% above the full Boltzmann equation in our tests.", "The wire is a square one along c, the best of three directions at right angles, whose walls scatter every electron diffusely. Wires in other directions may differ: in our two tests on cubic metals, they gave up to 7% more in NiAl, and about twice as much in ReO₃.", "The mean free path isn't scaled to the converged plasma energy, and its convergence with the mesh for the Fermi surface wasn't checked. With an eighth of the points on the mesh for the Fermi surface, the resistivity comes out 3% higher, and changes by up to 3% along single directions, and the wire's differs by 6%. The full mesh's density of states is within 3% of the converged one. The phonons' own mesh wasn't refined. The phonons were calculated directly at none of the wavevectors that would double the primitive cell, so an instability there could be missed."]}, "run_times": {"this_property": ["PBEsol single point (3 atoms, 200 k-points): 4 s on 4 vCPUs (Intel Xeon 6975P-C).", "PBEsol relaxation, 2 runs (3 atoms): 5 s (800 k-points, 5 steps) and 13 s (17×17×17 k-mesh, 4 steps) on 4 vCPUs (AMD EPYC 9R45).", "PBEsol+SOC DFPT electron–phonon coupling with its ground state, Boltzmann resistivity and Eliashberg equations (3 atoms, 9×9×9 k-mesh, 3×3×3 q-mesh, 24×24×24 fine k- and q-mesh): 22 min on 60 vCPUs (Intel Xeon).", "Together these used 22 vCPU-hours."]}}